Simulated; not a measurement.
{"formula": "Zr12TiZn3", "space_group": "P4/mmm", "property": "electric field gradients and quadrupole couplings", "method": {"name": "r²SCAN", "program": "dft", "known_error": "In our tests on 74 crystals, 83 quadrupole couplings of various elements lay typically 10% from the measured ones, and within 25% four times in five, though small ones can be far off."}, "notes": ["The gradients are for atoms at rest. Vzz is the tensor's principal value of largest size. A coupling is the size of eQVzz/h, for the isotope's tabulated quadrupole moment Q (Stone, IAEA, INDC(NDS)-0833, 2021). A site's number counts its element's sites in the structure's order."], "caution": "Some of these results are doubtful; see the notes after them.", "structure": {"cell": {"a": 4.372, "c": 17.468}, "sites": [["Zr", "1a", 0, 0, 0], ["Zr", "1b", 0, 0, 0.5], ["Zr", "2g", 0, 0, 0.255], ["Zr", "4i", 0, 0.5, 0.127], ["Zr", "4i", 0, 0.5, 0.3765], ["Ti", "1c", 0.5, 0.5, 0], ["Zn", "1d", 0.5, 0.5, 0.5], ["Zn", "2h", 0.5, 0.5, 0.2541]], "relaxed_in": "r²SCAN", "starting_structure": "a calculated one from the Alexandria database"}, "values": {"sites": {"Zr1": {"Vzz_1e21_V_per_m2": 3.0, "asymmetry": 0.0, "isotope": "91Zr", "quadrupole_coupling_size_MHz": 12.8, "highest_NQR_line_MHz": 3.83}, "Zr2": {"Vzz_1e21_V_per_m2": 3.08, "asymmetry": 0.0, "isotope": "91Zr", "quadrupole_coupling_size_MHz": 13.1, "highest_NQR_line_MHz": 3.94}, "Zr3": {"Vzz_1e21_V_per_m2": 3.46, "asymmetry": 0.0, "isotope": "91Zr", "quadrupole_coupling_size_MHz": 14.7, "highest_NQR_line_MHz": 4.41}, "Zr4": {"Vzz_1e21_V_per_m2": 3.73, "asymmetry": 0.18, "isotope": "91Zr", "quadrupole_coupling_size_MHz": 15.9, "highest_NQR_line_MHz": 4.73}, "Zr5": {"Vzz_1e21_V_per_m2": 3.35, "asymmetry": 0.15, "isotope": "91Zr", "quadrupole_coupling_size_MHz": 14.2, "highest_NQR_line_MHz": 4.25}, "Ti": {"Vzz_1e21_V_per_m2": -2.13, "asymmetry": 0.0, "isotope": "49Ti", "quadrupole_coupling_size_MHz": 12.7, "highest_NQR_line_MHz": 2.73}, "Zn1": {"Vzz_1e21_V_per_m2": -0.21, "asymmetry": 0.0, "Vzz_axis": "along c", "isotope": "67Zn", "quadrupole_coupling_size_MHz": 0.619, "highest_NQR_line_MHz": 0.186}, "Zn2": {"Vzz_1e21_V_per_m2": 0.95, "asymmetry": 0.0, "Vzz_axis": "along c", "isotope": "67Zn", "quadrupole_coupling_size_MHz": 2.8, "highest_NQR_line_MHz": 0.84}}}, "ground_state": {"method": "r²SCAN", "program": "dft", "energy_above_hull_meV_per_atom": 50, "magnetic_order": "none"}, "notes_on_the_results": {"notes": ["At Zn1, a coarser mesh of k-points changes the gradient by 13%.", "At Zr1, Zr2, Zr3, Zr4, Zr5 and Ti, a coarser mesh of k-points may change the gradient by up to a quarter, or by 0.04 × 10²¹ V/m² where it is small."]}, "run_times": {"this_property": ["r²SCAN single point with electric field gradients (16 atoms, 576 k-points): 23 s on 16 vCPUs (AMD EPYC).", "r²SCAN single point with electric field gradients (16 atoms, 256 k-points): 36 s on 4 vCPUs (AMD EPYC).", "Together these used 8.5 vCPU-minutes."]}}